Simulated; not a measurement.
{"formula": "LiMnF4", "space_group": "I4_1md", "property": "magnetic ordering temperature, exchange couplings and magnons", "method": {"name": "r²SCAN+U (U = 1.7 eV on Mn) fit to collinear orders' energies, with a classical Monte Carlo", "program": "The DFT code and UppASD 6.0.2", "known_error": "On oxides and fluorides with a U it was mostly too low, and came within a quarter of the measured ordering temperature for 7 of 9 in our first test but only 1 of 11 in a second, where it gave 0.1 to 2 times the measured one, and it was far too high for a ferromagnetic iodide."}, "notes": ["The couplings are from the energies of collinear orders, with the relaxed crystal held. 13 runs were made, in cells of up to 24 atoms. The k-meshes have 32 to 64 points.", "The Curie–Weiss temperature is much rougher than an ordering temperature, and can have the wrong sign where couplings compete.", "A coupling's neighbours are the number of such pairs that an atom of its first site has, on average.", "With the same couplings, quantum spins S would have mean-field and Curie–Weiss temperatures (S + 1)/S times as large as these classical ones.", "With a U the couplings and magnons may still be too strong. Classical spins order too low, which can hide that in the temperature.", "The remaining notes are on the crystal's structure and ground state.", "In our tests on five chlorides and bromides, the gap in r²SCAN with a U was up to 1.5 eV too narrow. We have tested no fluoride, whose gap may be several eV too narrow.", "r²SCAN+U can choose the wrong magnetic order, or give one to a crystal that really has none."], "values": {"curie_temperature_K": 20, "mean_field_temperature_K": 29, "curie_weiss_temperature_K": 29, "model_keeps_the_order": true, "magnon_bandwidth_meV": 7.1, "spin_wave_stiffness_meV_Å2": 8.9, "exchange_stiffness_pJ_per_m": 0.21, "mean_spins_with_what_they_induce_μB": {"Mn": 4.0}, "chief_couplings": [{"pair": "Mn–Mn", "distance_Å": 3.68, "neighbours": 4, "J_meV": 1.75}, {"pair": "Mn–Mn", "distance_Å": 5.53, "neighbours": 4, "J_meV": 0.04}, {"pair": "Mn–Mn", "distance_Å": 5.6, "neighbours": 8, "J_meV": 0.09}, {"pair": "Mn–Mn", "distance_Å": 6.76, "neighbours": 2, "J_meV": -0.12}]}, "measured": ["Measured on LiMnF4 (P21/c): Curie-Weiss temperature -10 K (approximate value, sample not quite pure)."], "structure": {"cell": {"a": 6.76, "c": 5.84}, "sites": [["Li", "4a", 0, 0, 0], ["Mn", "4a", 0, 0, 0.4859], ["F", "8b", 0, 0.1837, 0.7265], ["F", "8b", 0, 0.1898, 0.2599]], "relaxed_in": "r²SCAN+U (U = 1.7 eV on Mn)", "starting_structure": "a calculated one from the Alexandria database"}, "ground_state": {"method": "r²SCAN+U", "program": "dft", "energy_above_hull_meV_per_atom": 0, "magnetic_order": "ferromagnetic"}, "notes_on_the_results": {"notes": ["They are fitted to E = −Σ J e·e over pairs of unit vectors, so a positive J favours parallel spins. There are 6 couplings, out to 6.8 Å, which take in those of longer bonds. Of the couplings, 2 are too small to tell from none, and taken as none. The fit misses the energies by 0.04 meV per spin, where those energies span 7.2 meV per spin.", "All of one atom's couplings add up to: Mn +7.62 meV.", "In the model this order is stable against every small turn, so no spiral, canting or other order lies lower.", "The magnons are from linear spin-wave theory without anisotropy. Their stiffness is the geometric mean of three principal values that run from 6.0 to 11 meV Å²."]}, "run_times": {"this_property": ["r²SCAN+U single point, 13 runs (spin-polarised): from 12 s (12 atoms, 4×4×4 k-mesh) to 45 s (24 atoms, 32 k-points) on 4 vCPUs (Intel Xeon), summing to 6.9 min.", "UppASD, classical Heisenberg Monte Carlo temperature scan with the model's ground state and spin waves (2 spins and 18 couplings per cell, supercells of some thousands of spins): 14 s on 16 vCPUs (Intel Xeon).", "Together these used 31 vCPU-minutes."]}}